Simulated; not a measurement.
{"formula": "Hf2In5", "space_group": "P4/mbm", "property": "phonon-limited electrical resistivity", "method": {"name": "Harmonic phonons and their coupling to the electrons by linear response in r²SCAN, without spin–orbit coupling, and then the Boltzmann equation, whose result our own script scales to the converged plasma energy", "program": "dft", "known_error": "In our tests it gave 0.35 to 1.6 times the measured resistivities of 37 compounds, and typically 0.85 times."}, "notes": ["The mesh of phonons stands for a supercell 12 Å wide. The electrons' smearing of 0.4 eV, with which the phonons were calculated, can hide a weak charge-density wave. For the sums over the Fermi surface, the phonons and their coupling were interpolated onto a much denser mesh.", "The resistivity that is given without an axis is the inverse of the conductivity's mean over directions, the mean free path is a mean too, and the plasma energy a root mean square.", "The mean free path isn't scaled to the converged plasma energy, and its convergence with the mesh for the Fermi surface wasn't checked. With an eighth of the points on the mesh for the Fermi surface, the resistivity comes out within 1%, and the wire's differs by under 1%. The full mesh's density of states is within 3% of the converged one. The phonons' own mesh wasn't refined. At q = (0.5, 0, 0), q = (0.5, 0, 0.5), q = (0.5, 0.5, 0) and q = (0.5, 0.5, 0.5) in the reciprocal axes of the cell that is given, where a distortion would double the primitive cell, the phonons are merely interpolated, so an instability there could be missed.", "In our tests on 20 superconductors, λ in r²SCAN was typically 1.5 times the value inferred from experiment."], "caution": "Some of these results are doubtful; see the notes after them.", "structure": {"cell": {"a": 10.319, "c": 3.056}, "sites": [["Hf", "4g", 0.18, 0.68, 0], ["In", "2c", 0, 0.5, 0.5], ["In", "8j", 0.0618, 0.2088, 0.5]], "relaxed_in": "r²SCAN", "starting_structure": "a calculated one from the Materials Project"}, "values": {"resistivity_300K_microohm_cm": 31, "resistivity_by_axis_300K_microohm_cm": {"a": 66, "c": 15}, "resistivity_rise_300K_percent_per_K": 0.35, "resistivity_77K_microohm_cm": 5.8, "resistivity_of_8nm_wire_along_best_of_three_axes_300K_microohm_cm": 22, "current_weighted_mean_free_path_300K_nm": 7.4, "drude_lifetime_300K_fs": 14, "electronic_thermal_conductivity_by_wiedemann_franz_300K_W_per_m_K": 24, "plasma_energy_eV": 3.4, "plasma_energy_by_axis_eV": {"a": 2.3, "c": 4.9}, "root_mean_square_fermi_speed_1e6_m_per_s": 0.49, "states_of_both_spins_at_fermi_level_per_eV_per_atom": 0.44, "electron_phonon_coupling_lambda": 0.28, "transport_electron_phonon_coupling": 0.3, "phonon_energy_below_which_half_of_the_transport_coupling_lies_meV": 13, "phonon_energy_below_which_half_of_the_resistivity_at_77K_lies_meV": 12}, "ground_state": {"method": "r²SCAN", "program": "dft", "energy_above_hull_meV_per_atom": 0, "magnetic_order": "none"}, "notes_on_the_results": {"notes": ["The density of states is averaged over much less than 0.1 eV, and a mean over that range differs from it.", "In μΩ cm, the resistivity is 1207 times the transport coupling, λ_tr, over the square of the plasma energy in eV, times 0.98 for how fully 300 K excites the phonons, and times 1.01 for the rest: the current favours the states that scatter least, and the bands change within kT of the Fermi level. The rise with temperature and the value at 77 K are by Ziman's formula, which at 77 K lay 10 to 80% above the full Boltzmann equation in our tests.", "The wire is a square one along c, the best of three directions at right angles, whose walls scatter every electron diffusely. Wires in other directions may differ: in our two tests on cubic metals, they gave up to 7% more in NiAl, and about twice as much in ReO₃."]}, "run_times": {"this_property": ["r²SCAN single point, 2 runs (14 atoms): 9 s (32 k-points) and 33 s (288 k-points) on 4 vCPUs (Intel Xeon).", "r²SCAN relaxation (14 atoms, 112 k-points, 4 steps): 18 s on 4 vCPUs (AMD EPYC 9R45).", "r²SCAN DFPT electron–phonon coupling with its ground state, Boltzmann resistivity and Eliashberg equations (14 atoms, 108 k-points, 4-point q-mesh, 2,048-point fine k- and q-mesh): 2.7 h on 60 vCPUs (Intel Xeon).", "Together these used 159 vCPU-hours."]}}